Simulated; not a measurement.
{"material": "amorphous Si₈₃Zr₁₇ oxide", "nominal_atomic_percent": {"O": 66.67, "Si": 27.67, "Zr": 5.67}, "how_its_cells_were_made": "The learned potential PET-MAD-S 1.6 cooled 6 melts of about 101 atoms (starting temperature 4100 to 4500 K) at 89 to 99 K/ps, with its pressure corrected to DFT's, to 45% of their starting temperature, and then to 300 K in a few ps. VASP, in r²SCAN+rVV10 without spin, then relaxed each glass's atoms and volume at 0 K. Springs kept the hot anions from pairing. So fast a quench leaves more disorder than a real glass has, and the composition may really crystallise or unmix.", "cell": "Number 6 of 6. One cell's values scatter about the glass's.", "atoms_in_the_cell": {"O": 66, "Si": 28, "Zr": 5}, "structure": {"method": "A learned potential's quench, last relaxed in r²SCAN+rVV10 by our DFT code.", "cubic_cell_side_angstrom": 11.534, "positions_angstrom": {"O": [[9.86, 0.27, 7.32], [1.3, 0.46, 6.19], [9.61, 7.6, 1.43], [11.33, 4.78, 8.47], [6.94, 2.86, 6.06], [0.35, 2.13, 10.47], [0.36, 8.99, 1.0], [11.06, 10.22, 9.17], [7.44, 6.03, 2.13], [9.51, 0.51, 10.01], [11.22, 8.27, 3.4], [4.37, 3.51, 6.49], [8.4, 2.99, 0.76], [5.15, 7.99, 1.34], [6.86, 4.28, 10.51], [4.18, 3.07, 2.23], [9.39, 3.64, 9.93], [3.41, 5.87, 5.33], [3.12, 7.65, 3.19], [3.06, 8.46, 5.65], [9.03, 5.4, 0.19], [7.98, 7.42, 4.5], [5.66, 4.41, 4.36], [9.8, 10.08, 2.2], [4.21, 7.96, 7.93], [3.4, 1.44, 7.67], [1.77, 9.37, 10.41], [1.6, 11.4, 8.71], [8.91, 4.07, 7.48], [7.03, 0.91, 0.18], [6.77, 7.15, 8.15], [2.62, 7.64, 0.65], [8.85, 0.91, 2.21], [11.4, 0.49, 1.53], [4.51, 0.45, 2.22], [10.27, 6.06, 4.55], [4.11, 5.69, 1.86], [6.9, 11.07, 9.47], [0.1, 2.37, 7.61], [4.96, 1.89, 4.47], [6.59, 2.11, 2.46], [8.72, 8.76, 8.79], [9.08, 6.11, 9.12], [1.64, 8.84, 7.89], [2.63, 1.24, 0.6], [1.12, 6.62, 4.89], [5.29, 7.43, 4.5], [2.36, 3.72, 8.39], [1.2, 4.37, 6.25], [5.35, 8.24, 10.21], [8.11, 5.04, 5.28], [4.94, 5.79, 9.38], [0.01, 3.23, 2.21], [4.67, 11.43, 11.12], [1.9, 4.31, 3.8], [2.07, 4.16, 1.17], [2.83, 10.21, 1.12], [9.57, 2.66, 5.43], [0.36, 5.91, 2.45], [4.36, 4.11, 11.34], [3.46, 10.49, 7.14], [9.14, 7.06, 6.81], [10.61, 0.28, 4.08], [7.41, 7.44, 11.51], [4.91, 3.19, 9.01], [6.63, 9.89, 0.29]], "Si": [[5.31, 4.36, 10.06], [5.33, 7.29, 8.9], [3.76, 2.99, 7.9], [1.94, 5.24, 5.13], [8.4, 7.3, 8.25], [10.18, 0.08, 2.53], [8.4, 6.64, 0.99], [3.73, 4.24, 1.26], [10.62, 8.74, 1.96], [6.12, 8.38, 0.09], [2.45, 0.22, 7.29], [5.48, 3.17, 5.36], [5.05, 1.85, 2.85], [0.87, 3.81, 7.73], [3.67, 0.05, 0.87], [6.29, 11.23, 10.97], [9.72, 4.67, 8.73], [8.37, 4.07, 11.12], [8.4, 3.57, 6.03], [3.75, 7.28, 1.75], [7.72, 1.69, 1.4], [1.87, 9.07, 0.45], [3.71, 7.36, 4.68], [1.02, 4.43, 2.44], [1.07, 9.83, 9.05], [8.95, 6.49, 5.34], [11.5, 6.76, 3.79], [3.13, 8.9, 7.18]], "Zr": [[10.87, 1.14, 5.82], [6.59, 6.09, 3.88], [11.2, 0.93, 9.13], [0.84, 2.01, 0.81], [8.77, 10.74, 8.79]]}}, "density": {"method": "The volume that VASP's r²SCAN+rVV10 gave after the learned potential's quench.", "known_error": "It was 4% from the measured density (root mean square) in 45 oxide glasses and dense films.", "g_per_cm3": 2.49}, "thermal_conductivity": {"method": "Calculated by the harmonic theory of Allen and Feldman, in r²SCAN+rVV10 without spin, by our plane-wave PAW DFT code. That relaxed the cell's atoms again at its volume, to 0.003 eV/Å, and found its force constants by perturbation theory, at 500 eV and Γ. They were interpolated to 4×4×4 wavevectors, with the long-ranged forces of the Born charges. A mode's diffusivity sums its couplings to the others by the heat flux, and we gave that sum's delta function a Gaussian's standard deviation of 1.4 meV, which is four spacings of the lower half of the modes. The modes have Bose–Einstein statistics, and the structure is frozen at every temperature. Anharmonicity, the long free paths of sound waves, any electrons' heat and a film's interfaces are left out.", "known_error": "It usually reads low, and it failed its check on films. For about 55 bulk oxide glasses at room temperature, it gave a median 0.8 of the measured value, and 0.65 to 1.1 for eight in ten. About a quarter of those were measured as diffusivities, which we multiplied by our own heat capacities. For 19 oxide and nitride films the median was 0.8 too, but that range was 0.5 to 1.6, and it predicted the changes between one laboratory's films no better than assuming none. In–Zn and In–Ga–Zn oxides read 0.45 to 0.75, and no oxide of Hf or Zr could be checked. Other temperatures are nearly unchecked, and the cold values can be much lower still, as Si₃N₄'s was at 100 K.", "at_300_k_w_per_m_k": 0.849, "along_x_y_and_z_at_300_k_w_per_m_k": [0.892, 0.804, 0.85], "by_temperature_w_per_m_k": {"100 K": 0.453, "150 K": 0.61, "200 K": 0.716, "250 K": 0.792, "300 K": 0.849, "400 K": 0.926, "500 K": 0.975, "600 K": 1.01}}, "dielectric_response": {"method": "Perturbation theory in r²SCAN+rVV10 by our DFT code, on a shifted 2×2×2 mesh, with the ions' part from the harmonic modes at Γ. One soft mode can dominate that part in a cell.", "known_error": "These weren't themselves checked against measurements. In 356 oxide cells both constants were a median 2% above those of a method in VASP, whose static constant erred by about 25% against measured oxides. That one was 1.6 to 1.8 times too high for five of nine films with much La or Zr, and only 0.4 to 0.6 of the four highest measured constants, those of Nb₂O₅, SrTa₂O₆, LaLuO₃ and a bismuth borate.", "electronic_dielectric_constant": 2.33, "static_dielectric_constant": 4.6, "mean_born_charges_e": {"O": -1.72, "Si": 3.32, "Zr": 4.17}}, "run_times": ["r²SCAN+rVV10 relaxation, perturbation theory with a field and Allen–Feldman sums in our DFT code (99 atoms): 448 s on 16 vCPUs (AMD EPYC)."]}